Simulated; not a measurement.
{"formula": "CaVO3", "space_group": "Pnma", "property": "infrared spectrum", "method": {"name": "PBEsol+U (U = 2.4 eV on V), from the harmonic vibrations at Γ and the Born charges", "program": "dft", "known_error": "In our tests of r²SCAN on 200 measured infrared and Raman lines of 41 crystals, half of the frequencies were within 1.6% and nine in ten within 7%, soft ones worst, but no intensity was compared with a measurement; none of those tests was in PBEsol+U."}, "notes": ["By symmetry, the optical modes are 7Ag + 5B1g + 7B2g + 5B3g, seen in Raman spectra alone; 9B1u + 7B2u + 9B3u, seen in infrared spectra alone; and 8Au, seen in neither.", "The lines are at their harmonic, transverse frequencies. Stability away from Γ wasn't calculated. Only some are described one by one, mostly the strongest. Intensities are areas, averaged over directions and for a mole of the formula as it's written. A relative one has the largest as 100, and is null where symmetry forbids the line. Brackets give the direction of the field that is absorbed. Only the main shares of the kinetic energy are given. A line with no motion named may still stretch bonds.", "The remaining notes are on the crystal's structure and ground state.", "r²SCAN+U can choose the wrong magnetic order, or give one to a crystal that really has none.", "A U can give moments to a compound with one d electron that really has none, as it does the metal SrVO₃, and VO₂, whose ions really pair."], "caution": "Some of these results are doubtful; see the notes after them.", "structure": {"cell": {"a": 5.304, "b": 7.666, "c": 5.296}, "sites": [["Ca", "4c", 0.036, 0.25, 0.4959], ["V", "4a", 0, 0, 0], ["O", "4c", 0.4849, 0.25, 0.5682], ["O", "8d", 0.2188, 0.5347, 0.7016]], "relaxed_in": "r²SCAN+U (U = 1 eV on V)", "starting_structure": "a calculated one from the Materials Project"}, "values": {"infrared_active_lines": 25, "strongest_line_cm-1": 238, "its_intensity_km_per_mol": 1465, "total_intensity_km_per_mol": 9412, "highest_polar_longitudinal_frequency_cm-1": 718, "lines": [{"frequency_cm-1": 135, "symmetry": "Au", "relative_intensity": null, "raman_active": false, "kinetic_energy": "Ca 43%, O 33%, V 24%"}, {"frequency_cm-1": 212, "symmetry": "B3u (∥ a)", "relative_intensity": 90, "raman_active": false, "kinetic_energy": "Ca 48%, O 44%"}, {"frequency_cm-1": 238, "symmetry": "B1u (∥ c)", "relative_intensity": 100, "raman_active": false, "kinetic_energy": "V 50%, O 44%", "motion": "stretches V–O"}, {"frequency_cm-1": 260, "symmetry": "B2u (∥ b)", "relative_intensity": 36, "raman_active": false, "kinetic_energy": "O 60%, Ca 27%"}, {"frequency_cm-1": 274, "symmetry": "B3u (∥ a)", "relative_intensity": 38, "raman_active": false, "kinetic_energy": "O 58%, V 41%"}, {"frequency_cm-1": 296, "symmetry": "B2u (∥ b)", "relative_intensity": 97, "raman_active": false, "kinetic_energy": "V 59%, O 38%", "motion": "stretches V–O"}, {"frequency_cm-1": 545, "symmetry": "B2u (∥ b)", "relative_intensity": 37, "raman_active": false, "kinetic_energy": "O 97%", "motion": "stretches V–O"}, {"frequency_cm-1": 557, "symmetry": "B1u (∥ c)", "relative_intensity": 47, "raman_active": false, "kinetic_energy": "O 94%", "motion": "stretches V–O"}, {"frequency_cm-1": 560, "symmetry": "B3u (∥ a)", "relative_intensity": 64, "raman_active": false, "kinetic_energy": "O 78%, V 20%", "motion": "stretches V–O"}, {"frequency_cm-1": 762, "symmetry": "B3g", "relative_intensity": null, "raman_active": true, "kinetic_energy": "O 100%", "motion": "stretches V–O"}], "all_absorbing_lines_cm-1": [146, 150, 166, 188, 209, 212, 222, 238, 260, 274, 296, 299, 314, 346, 362, 372, 396, 408, 456, 471, 516, 528, 545, 557, 560], "their_relative_intensities": [15, 26, 5, 4, 8, 90, 12, 100, 36, 38, 97, 0, 1, 15, 18, 9, 5, 6, 0, 0, 5, 3, 37, 47, 64]}, "ground_state": {"method": "r²SCAN+U", "program": "dft", "energy_above_hull_meV_per_atom": 0, "magnetic_order": "antiferromagnetic"}, "notes_on_the_results": {"notes": ["Perturbation theory here doesn't take r²SCAN+U with spin, so the crystal was relaxed again in PBEsol+U, with a U of 2.4 eV on V. These results are for that crystal, and the structure that is given is the one from which it began. The new cell is 1.1% smaller, and its gap on the k-mesh is 0.34 eV.", "The second strongest line, at 296 cm⁻¹, is 97% as strong as the strongest, so a small error could make them change places.", "The Born charges, as means over directions and each element's atoms, are 2.55 for Ca, 6.40 for V and −2.98 for O."]}, "run_times": {"this_property": ["PBEsol+U single point, 4 runs (20 atoms, spin-polarised): from 9 s (24 k-points, light settings) to 30 s (36 k-points) on 4 vCPUs (Intel Xeon), summing to 71 s.", "PBEsol+U single point, 2 runs (20 atoms, spin-polarised): 16 s (192 k-points) and 28 s (200 k-points) on 16 vCPUs.", "PBEsol+U search for the lowest filling of the orbitals, 2 runs (20 atoms, 18 k-points, spin-polarised, light settings): 11 to 79 s each on 4 vCPUs (Intel Xeon).", "PBEsol+U relaxation (20 atoms, 96 k-points, spin-polarised, 6 steps): 55 s on 16 vCPUs (AMD EPYC).", "PBEsol+U single point with band energies, 3 runs (20 atoms, 200 k-points, spin-polarised): from 13 s (bands at 10 k-points) to 73 s (bands at 182 k-points) on 16 vCPUs (AMD EPYC), summing to 1.8 min.", "PBEsol+U DFPT Γ-point phonons, permittivity and Born charges with their ground state (20 atoms, 200 k-points, 800-point k-mesh for the field's response in a reduced basis, spin-polarised): 15 min on 32 vCPUs (AMD EPYC).", "Together these used 9.3 vCPU-hours."]}}